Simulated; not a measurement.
{"material": "amorphous SiO₂/largely crystalline HfO₂ with an oxide layer of Lu, at 3.6×10¹⁴ cations/cm²", "family": "thinner and thicker dipole layers between amorphous silica and largely crystalline hafnia", "design": {"dopant": "Lu", "codopant": null, "share": 50, "cations": 4}, "added_cations_1e14_per_cm2": {"Lu": 3.63}, "method": "Learned potentials made this structure. NEP89 quenched the two films, and PET-MAD relaxed them, and then, with every mass set to 25 u, melted the middle of the stack at 5000 K, held it at 3200 K for 4.5 ps, cooled it to 1400 K in 9 ps and then to 100 K, and relaxed it. r²SCAN at 500 eV (PAW, Γ point, dipole correction) then relaxed it for up to 12 steps, towards 0.12 eV/Å. Atoms tagged 0 stayed where the potentials put them, and those tagged 2 moved as one body. The undoped stacks' and crystalline oxides' values were calculated beforehand in the DFT code, with the same PAW files. A threshold shift is the vacuum step of a blank, which is the same stack with a layer of HfO₂, less this stack's. The blank's layer has as many cations as this one. What HSE06 adds to the blank is taken from a blank with eight. No cell was tested for whether bonds still join the silica to the hafnia.", "check_against_measurements": "At this dose the method failed its check. With La, Al and Y, mean shifts from the blank were 0.165 V off, where predicting no shift gives 0.166, though the three came out in the measured order. From the stack with no layer, which wasn't the check's zero, they were 0.05 V off. The measured values were interpolated or scaled from other doses, and the other elements and quantities are unchecked at this one. No measured shift was compared for Lu.", "limits": "There is no silicon channel, gate metal or fixed charge, and the layer was put at the interface by hand. The potentials have no explicit long-range electrostatics. PET-MAD's energies favour large dipoles more than r²SCAN's do, so it probably exaggerates differences between layers. The slab's free faces can set its gap. The melt's height is fixed by an assumed volume for each oxide, which the added thickness mostly repeats.", "note": "This is one small glass. Its step scatters from glass to glass by 0.6 to 1.2 V, depending on the layer, so only the mean of many is a prediction. A state's shares are as the DFT code divides it among the atoms, and another division would give other shares.", "zero_of_the_shifts": "The blank only adds HfO₂ to HfO₂, which should shift nothing, yet its vacuum step lies 0.21 ± 0.05 V from that of the stack with no layer, for an unknown cause. So the zero of these shifts is unsure by about that much, and those from the blank were mostly more negative than the measured ones. This layer's mean shift is negative from the blank and positive from the stack with no layer, so the calculation doesn't show which way it moves a threshold.", "threshold_shift_of_all_cells_V": {"mean": -0.047, "standard_error": 0.087, "cells": 128, "mean_from_the_stack_with_no_layer": 0.166}, "r2SCAN": {"vacuum_step_hafnia_less_silica_eV": -2.335, "slab_gap_eV": 3.898, "highest_filled_state_shares": {"O": 0.94, "Si": 0.03, "Hf": 0.0, "Lu": 0.04}, "lowest_empty_state_shares": {"O": 0.39, "Si": 0.0, "Hf": 0.6, "Lu": 0.0}, "threshold_shift_V": 0.45, "largest_force_left_eV_per_angstrom": 0.06, "dopants": {"Lu": {"effective_coordination_number": 4.85, "oxygen_bond_angstrom": 2.192, "share_of_its_oxygens_on_Si": 0.78, "share_of_its_oxygens_on_Hf": 0.44}}, "Si_O_Si_bridges": 37, "oxygens_on_one_Si": 22, "O_O_bonds": 0}, "structure_from_the_learned_potentials": {"cell_angstrom": [10.5, 10.5, 29.0], "elements": "O O Si O Si Si Si O O O O Si O O O O O O O Si O Si O Si O Si Si O O Si O Si O O O O O Si O O Si O Si Si O O Si O O O O Si Si O O O Si O Si O O O O O O O O Si O Si Si O Hf O O Hf O Hf O O Hf O Hf O O O O O Hf Hf O O Hf O O O O Hf O O Hf O O O O O O O Hf Hf O O O O Hf O Hf O Hf Hf O O Hf Hf Hf O O Hf O O Hf O Hf O O O O Hf O Hf O O O O O Lu O Lu Lu O O O Lu O", "tags": "0111000110110110100101010110110110111100010001011111101100011000100111012211111112222121122112112121121111221221212222211222112122222111221121211111111111", "positions_angstrom": [[1.367, 3.552, 9.47], [0.049, 4.921, 11.398], [6.822, 4.965, 10.035], [3.261, 4.919, 14.333], [2.68, 0.043, 7.675], [1.785, 3.06, 7.974], [7.221, 2.867, 6.359], [4.155, 10.408, 12.905], [8.921, 9.145, 11.409], [1.906, 1.447, 7.907], [6.347, 9.2, 11.807], [4.772, 8.985, 12.347], [5.672, 4.278, 9.062], [1.207, 7.981, 16.146], [4.932, 7.866, 13.456], [3.459, 10.0, 9.021], [1.575, 2.791, 12.019], [0.466, 3.497, 7.049], [2.461, 7.602, 9.0], [4.877, 0.403, 18.931], [6.526, 1.433, 5.958], [1.724, 4.58, 14.698], [8.234, 2.994, 7.711], [7.577, 9.937, 10.982], [9.153, 5.465, 6.981], [4.65, 5.342, 15.036], [7.62, 1.591, 13.968], [6.089, 9.77, 7.192], [7.612, 1.028, 11.138], [8.211, 9.446, 14.927], [8.081, 5.749, 9.299], [0.075, 9.08, 11.352], [9.806, 2.5, 10.699], [5.876, 3.805, 6.572], [4.891, 9.538, 19.844], [0.407, 7.519, 11.812], [6.313, 5.996, 11.145], [0.626, 3.44, 10.908], [10.291, 7.312, 8.294], [7.688, 7.738, 7.769], [4.943, 3.433, 7.882], [7.912, 2.246, 15.379], [8.811, 6.591, 8.102], [9.366, 3.856, 6.829], [3.839, 0.305, 6.527], [3.805, 8.5, 11.152], [5.399, 0.698, 6.924], [4.667, 6.693, 15.919], [9.022, 6.416, 13.313], [5.994, 5.224, 14.125], [0.797, 5.66, 13.799], [10.374, 6.13, 12.449], [8.319, 2.468, 11.314], [5.242, 8.067, 8.982], [7.437, 3.66, 10.773], [1.305, 1.701, 18.842], [3.756, 8.474, 9.553], [8.5, 3.417, 5.439], [6.584, 8.789, 8.359], [5.986, 1.651, 13.73], [1.336, 3.03, 14.829], [1.533, 9.385, 7.378], [3.312, 3.668, 7.672], [7.314, 9.8, 9.408], [5.194, 10.238, 15.376], [0.505, 9.265, 9.771], [5.182, 1.82, 8.114], [0.379, 9.346, 16.215], [8.394, 2.588, 12.94], [4.735, 0.737, 14.217], [1.046, 8.33, 8.557], [0.748, 10.16, 12.321], [8.449, 9.642, 22.026], [4.951, 0.578, 23.554], [7.168, 8.232, 14.907], [5.388, 8.511, 16.257], [1.502, 9.266, 19.865], [3.073, 2.606, 19.463], [8.453, 9.308, 19.858], [4.929, 6.881, 19.692], [10.35, 8.097, 19.399], [10.197, 5.51, 21.745], [1.445, 4.391, 22.03], [3.199, 0.254, 21.742], [3.198, 5.501, 21.736], [1.01, 0.241, 15.724], [10.199, 0.259, 21.734], [5.004, 4.269, 16.243], [10.239, 2.711, 19.492], [6.699, 6.977, 23.127], [1.447, 0.576, 23.555], [2.869, 3.68, 17.786], [4.882, 5.285, 18.096], [1.444, 3.018, 23.505], [8.653, 5.461, 16.089], [6.672, 6.233, 17.986], [4.944, 3.02, 23.509], [6.748, 2.658, 19.45], [3.197, 2.976, 21.548], [3.649, 1.008, 18.054], [6.754, 7.719, 19.491], [8.446, 5.83, 23.561], [1.377, 6.787, 19.614], [3.422, 1.532, 14.706], [1.243, 5.286, 16.101], [10.117, 9.439, 17.713], [10.198, 8.233, 21.548], [6.698, 8.231, 21.544], [8.534, 5.318, 18.235], [10.199, 6.98, 23.133], [4.948, 5.828, 23.55], [8.56, 6.788, 19.657], [10.199, 2.983, 21.547], [8.596, 1.571, 19.166], [3.199, 6.975, 23.123], [3.198, 8.227, 21.54], [10.2, 1.726, 23.128], [6.7, 0.258, 21.737], [6.699, 1.724, 23.132], [3.2, 7.979, 19.304], [10.185, 4.002, 18.016], [8.45, 0.576, 23.554], [1.448, 9.641, 22.026], [3.199, 1.724, 23.133], [10.222, 6.604, 15.527], [4.959, 4.056, 19.699], [8.448, 8.272, 23.5], [1.402, 5.294, 18.212], [4.948, 8.269, 23.498], [8.45, 3.018, 23.502], [4.948, 4.386, 22.03], [6.699, 5.506, 21.738], [8.449, 4.393, 22.032], [6.771, 8.821, 17.806], [8.178, 10.377, 16.21], [8.394, 4.044, 19.944], [1.45, 8.27, 23.499], [4.95, 9.64, 22.026], [4.889, 1.622, 20.048], [8.162, 10.358, 18.126], [1.45, 5.829, 23.556], [9.712, 8.735, 15.09], [6.693, 2.979, 21.551], [3.973, 8.818, 17.623], [7.036, 3.742, 17.818], [1.653, 1.247, 13.35], [6.329, 0.849, 18.301], [2.252, 1.81, 16.542], [6.801, 6.848, 12.963], [8.116, 0.039, 13.727], [3.165, 6.265, 18.055], [10.18, 6.61, 17.729], [7.123, 4.059, 15.662], [1.478, 4.057, 19.943]]}, "structure_after_r2SCAN": {"cell_angstrom": [10.5, 10.5, 29.0], "elements": "O O Si O Si Si Si O O O O Si O O O O O O O Si O Si O Si O Si Si O O Si O Si O O O O O Si O O Si O Si Si O O Si O O O O Si Si O O O Si O Si O O O O O O O O Si O Si Si O Hf O O Hf O Hf O O Hf O Hf O O O O O Hf Hf O O Hf O O O O Hf O O Hf O O O O O O O Hf Hf O O O O Hf O Hf O Hf Hf O O Hf Hf Hf O O Hf O O Hf O Hf O O O O Hf O Hf O O O O O Lu O Lu Lu O O O Lu O", "tags": "0111000110110110100101010110110110111100010001011111101100011000100111012211111112222121122112112121121111221221212222211222112122222111221121211111111111", "positions_angstrom": [[1.367, 3.552, 9.47], [0.042, 4.852, 11.391], [6.837, 4.939, 10.026], [3.4, 4.917, 14.302], [2.68, 0.043, 7.675], [1.785, 3.06, 7.974], [7.221, 2.867, 6.359], [4.299, 10.413, 12.89], [8.955, 9.098, 11.401], [1.906, 1.447, 7.907], [6.411, 9.128, 11.803], [4.836, 8.954, 12.344], [5.672, 4.278, 9.062], [1.333, 7.975, 16.042], [5.002, 7.846, 13.469], [3.459, 10.0, 9.021], [1.54, 2.706, 12.001], [0.466, 3.497, 7.049], [2.461, 7.602, 9.0], [5.02, 0.368, 18.884], [6.526, 1.433, 5.958], [1.863, 4.571, 14.661], [8.234, 2.994, 7.711], [7.613, 9.898, 10.976], [9.153, 5.465, 6.981], [4.8, 5.297, 15.012], [7.777, 1.583, 13.944], [6.089, 9.77, 7.192], [7.622, 0.986, 11.162], [8.313, 9.428, 14.877], [8.081, 5.749, 9.299], [0.107, 9.034, 11.346], [9.809, 2.44, 10.606], [5.876, 3.805, 6.572], [5.04, 9.502, 19.802], [0.464, 7.466, 11.763], [6.344, 5.949, 11.16], [0.614, 3.377, 10.885], [10.291, 7.312, 8.294], [7.688, 7.738, 7.769], [4.943, 3.433, 7.882], [8.204, 2.233, 15.325], [8.811, 6.591, 8.102], [9.366, 3.856, 6.829], [3.839, 0.305, 6.527], [3.836, 8.508, 11.158], [5.399, 0.698, 6.924], [4.829, 6.629, 15.933], [9.138, 6.39, 13.331], [6.138, 5.206, 14.1], [0.921, 5.609, 13.741], [10.457, 6.08, 12.423], [8.34, 2.426, 11.257], [5.242, 8.067, 8.982], [7.449, 3.609, 10.716], [1.457, 1.681, 18.763], [3.756, 8.474, 9.553], [8.5, 3.417, 5.439], [6.584, 8.789, 8.359], [6.127, 1.683, 13.805], [1.488, 3.023, 14.815], [1.533, 9.385, 7.378], [3.312, 3.668, 7.672], [7.314, 9.8, 9.408], [5.34, 10.212, 15.348], [0.505, 9.265, 9.771], [5.182, 1.82, 8.114], [0.496, 9.331, 16.135], [8.48, 2.587, 12.874], [4.871, 0.732, 14.212], [1.046, 8.33, 8.557], [0.795, 10.087, 12.335], [8.603, 9.583, 21.973], [5.105, 0.518, 23.501], [7.287, 8.201, 14.861], [5.516, 8.48, 16.209], [1.642, 9.227, 19.814], [3.244, 2.585, 19.408], [8.592, 9.257, 19.804], [5.066, 6.839, 19.64], [10.487, 8.057, 19.332], [10.35, 5.451, 21.692], [1.598, 4.332, 21.977], [3.353, 0.195, 21.689], [3.351, 5.442, 21.683], [1.11, 0.236, 15.642], [10.353, 0.2, 21.681], [5.152, 4.21, 16.201], [10.393, 2.67, 19.433], [6.853, 6.918, 23.074], [1.601, 0.517, 23.502], [3.019, 3.679, 17.732], [5.001, 5.266, 18.031], [1.598, 2.959, 23.452], [8.796, 5.436, 16.054], [6.817, 6.171, 17.971], [5.098, 2.96, 23.456], [6.906, 2.619, 19.384], [3.35, 2.916, 21.495], [3.805, 1.003, 18.006], [6.903, 7.664, 19.437], [8.6, 5.771, 23.508], [1.506, 6.745, 19.575], [3.546, 1.498, 14.704], [1.375, 5.288, 16.051], [10.253, 9.422, 17.639], [10.351, 8.174, 21.495], [6.852, 8.172, 21.491], [8.688, 5.281, 18.187], [10.352, 6.921, 23.08], [5.102, 5.769, 23.497], [8.719, 6.741, 19.615], [10.353, 2.924, 21.494], [8.758, 1.527, 19.099], [3.353, 6.916, 23.07], [3.352, 8.168, 21.486], [10.353, 1.667, 23.075], [6.854, 0.199, 21.684], [6.853, 1.665, 23.079], [3.342, 7.945, 19.257], [10.345, 3.974, 17.972], [8.603, 0.517, 23.501], [1.602, 9.582, 21.973], [3.352, 1.665, 23.08], [10.346, 6.584, 15.462], [5.102, 4.009, 19.628], [8.601, 8.212, 23.447], [1.548, 5.268, 18.16], [5.101, 8.21, 23.445], [8.604, 2.959, 23.449], [5.101, 4.327, 21.976], [6.853, 5.447, 21.685], [8.602, 4.334, 21.979], [6.916, 8.764, 17.754], [8.246, 10.353, 16.161], [8.546, 3.996, 19.893], [1.604, 8.211, 23.446], [5.103, 9.581, 21.973], [5.038, 1.573, 20.017], [8.298, 10.313, 18.074], [1.604, 5.77, 23.503], [9.811, 8.726, 15.043], [6.847, 2.92, 21.498], [4.126, 8.81, 17.591], [7.217, 3.684, 17.753], [1.742, 1.17, 13.342], [6.476, 0.81, 18.263], [2.364, 1.804, 16.516], [6.904, 6.844, 12.936], [8.222, 0.021, 13.68], [3.291, 6.264, 18.004], [10.326, 6.599, 17.673], [7.296, 4.01, 15.609], [1.637, 4.014, 19.894]]}, "run_times": ["melt and quench of 2 cells with the learned potential PET-MAD, 64 runs (154 atoms): 1,735 to 4,875 s each on 4 vCPUs (AMD EPYC, Intel Xeon).", "r²SCAN relaxation, 128 runs (154 atoms): 93 to 988 s each on 16 vCPUs (AMD EPYC, Intel Xeon).", "HSE06 single point, 4 runs (154 atoms): 385 to 633 s each on 16 vCPUs (AMD EPYC, Intel Xeon)."]}